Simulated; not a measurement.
{"title": "The resistivity that dilute H adds to TiSi", "method": "Plane-wave PAW DFT in our DFT code, at 570 eV with a Fermi–Dirac smearing of 0.1 eV. In a small cell of 64 sites, r²SCAN relaxed each defect from one or more shaken starts with no symmetry, and the lowest end was searched for lower electronic and magnetic states in each functional but LAK, which is run without spin, and only where r²SCAN finds no moment. A moment that gains under 0.01 eV is dropped. That form, and up to two within 0.2 eV of it, were then relaxed with their symmetry held in a large cell of 192 sites at the crystal's own lattice, which chose between them. The resistivity is that of a lone defect in the infinite metal, to all orders in the large cell's self-consistent potential (on 3×3×3 k-points), and is averaged over its equivalent sites and orientations. One at.% is one defect for each 100 of the crystal's atoms. PBEsol, RPBE and LAK take the same structure, scaled to their own volume of the crystal. It's the cold, dilute limit, with no phonons, clusters or Kondo effect, and with no spin–orbit coupling unless that is named.", "our tests": "In our r²SCAN tests on about ten symmetric defects in six good metals, a denser mesh or a smearing of 0.04 eV changed the resistivity by at most 2%, and a cell of half the size by at most 4% (or 5% for one very weak scatterer). On 28 impurities' places, about twice as many fresh starts of the same kinds found nothing lower by more than about 0.01 eV, but other kinds of start often did. The functionals' spread is no bound on the error. Every guest between the sites also had a separate search, which began with it in a host atom's place. That found a lower form for about one in twelve, all in compounds, and their records give that form or tell of it. About half of all the guests between the sites also had a wider search in VASP, which led to a form lower than ours for about 4% of them, so some of the rest probably have one too. Where H, B, C, N, O, F, P, S, Cl or Ar stands for a host atom, it was also searched from farther off that site. That found a lower form or pair at about one site in five, as their records say. Other guests had that search only in a few roomy hosts. About 600 of the searched sites also had a wider search in VASP, which led to a still lower form or pair at about 4% of them, so some of the rest probably have one too.", "lab check": "This method passed its lab check on elemental metals. The main method differed from the measured residual resistivities of 67 solutes and vacancies, in 12 elemental metals, by 30% on average, where our limit for passing is 35%. The 6 vacancies were off by a factor of 1.6 on average (5 too high), and the 12 solutes in cobalt by a factor of 1.6 on average (11 too low). The worst was a magnetic solute, too low by a factor of 4.9 in r²SCAN, but within a quarter in three other functionals. The main method differed from 6 less certain values, among them Ru's only two, by a factor of 2.3 on average. We found no measurement for Rh, Ir or a compound.", "host": {"formula": "TiSi", "structure": "FeB type", "space group": "Pnma (62)", "a, b and c in r²SCAN, Å": [6.508, 3.631, 4.991]}, "defects": [{"defect": "H between the sites", "the added resistivity in the dilute limit, in µΩ·cm per at.%, as a mean over directions": {"r²SCAN": 4.99, "PBEsol": 4.77, "RPBE": 5.01, "LAK": 5.14}, "the methods' range, as % of their mean": 7, "that resistivity along each axis, in r²SCAN": {"a": 5.24, "b": 4.82, "c": 4.91}, "that resistivity from the small cell, in r²SCAN": {"relaxed": 5.99}, "the relaxed defect, in r²SCAN": {"nearest atoms' distances from it, Å (and those of their sites in the perfect crystal)": ["1 Ti at 1.96 (2.00)", "1 Ti at 2.00 (2.03)", "2 Ti at 2.02 (2.06)", "1 Si at 2.41 (2.34)", "1 Si at 2.45 (2.37)"], "largest move of a host atom, Å": 0.07, "swelling of the crystal at a fixed number of sites, Å³, from the stress": 1.0, "Bader charge, e": -0.55, "host atoms' median Bader charges, e": {"Ti": 1.26, "Si": -1.26}}, "search": {"starts": 7, "of which ended in this form": 6, "next lowest ends, in r²SCAN": [{"eV higher, in the small cell": 0.59, "nearest atoms": {"Si": 2, "Ti": 3}, "shortest distance, Å": 1.81}]}, "doubts": ["Some of these results are doubtful; see the notes after them."], "notes_on_the_results": {"doubts": ["Defects add very much in this crystal, as they do in semimetals. The value is only the slope at vanishing concentration, with the pure, cold crystal's Fermi level. A whole at.% would shift and blur the bands, and may add far less, as it may at room temperature.", "The small cell's value is 20% higher, so the large one's may not have converged.", "In LAK the program warns that the defect's disturbance fills the supercell."]}}, {"defect": "H bound to a vacancy on the Ti site", "the added resistivity in the dilute limit, in µΩ·cm per at.%, as a mean over directions": {"r²SCAN": 97.9, "PBEsol": 91.3, "RPBE": 94.4, "LAK": 101.0}, "the methods' range, as % of their mean": 10, "that resistivity along each axis, in r²SCAN": {"a": 107.0, "b": 92.6, "c": 94.4}, "that resistivity from the small cell, in r²SCAN": {"relaxed": 102.0, "with the host's atoms left on their sites": 106.0}, "the relaxed defect, in r²SCAN": {"nearest atoms' distances from it, Å (and those of their sites in the perfect crystal)": ["1 Ti at 1.94 (1.99)", "2 Ti at 2.04 (2.10)", "2 Si at 2.37 (2.36)", "1 Si at 2.41 (2.39)"], "largest move of a host atom, Å": 0.12, "distance from the site's middle, Å": 1.97, "swelling of the crystal at a fixed number of sites, Å³, from the stress": -1.2, "Bader charge, e": -0.48, "host atoms' median Bader charges, e": {"Ti": 1.26, "Si": -1.26}}, "search": {"starts": 7, "of which ended in this form": 6, "next lowest ends, in r²SCAN": [{"eV higher, in the large cell": 0.08, "nearest atoms": {"Ti": 3, "Si": 3}, "shortest distance, Å": 1.92}]}, "doubts": ["Some of these results are doubtful; see the notes after them."], "notes_on_the_results": {"doubts": ["Defects add very much in this crystal, as they do in semimetals. The value is only the slope at vanishing concentration, with the pure, cold crystal's Fermi level. A whole at.% would shift and blur the bands, and may add far less, as it may at room temperature."]}}, {"defect": "H bound to a vacancy on the Si site", "the added resistivity in the dilute limit, in µΩ·cm per at.%, as a mean over directions": {"r²SCAN": 74.3, "PBEsol": 66.2, "RPBE": 70.1, "LAK": 74.4}, "the methods' range, as % of their mean": 12, "that resistivity along each axis, in r²SCAN": {"a": 77.9, "b": 80.0, "c": 64.9}, "that resistivity from the small cell, in r²SCAN": {"relaxed": 87.7, "with the host's atoms left on their sites": 110.0}, "the relaxed defect, in r²SCAN": {"nearest atoms' distances from it, Å (and those of their sites in the perfect crystal)": ["1 Ti at 1.86 (1.85)", "2 Ti at 2.01 (2.11)"], "largest move of a host atom, Å": 0.15, "distance from the site's middle, Å": 1.09, "swelling of the crystal at a fixed number of sites, Å³, from the stress": -3.6, "Bader charge, e": -0.66, "host atoms' median Bader charges, e": {"Ti": 1.26, "Si": -1.26}}, "search": {"starts": 7, "of which ended in this form": 4, "next lowest ends, in r²SCAN": [{"eV higher, in the large cell": 0.04, "nearest atoms": {"Ti": 3}, "shortest distance, Å": 1.87}]}, "doubts": ["Some of these results are doubtful; see the notes after them."], "notes_on_the_results": {"doubts": ["Defects add very much in this crystal, as they do in semimetals. The value is only the slope at vanishing concentration, with the pure, cold crystal's Fermi level. A whole at.% would shift and blur the bands, and may add far less, as it may at room temperature.", "The small cell's value is 18% higher, so the large one's may not have converged."]}}], "where it sits": {"about": "Each place's energy over the lowest one's, in eV, with any host atom that it replaces returned to the crystal. Vibrations are left out, and this doesn't say how much dissolves. The energies depend on the host's chemical potentials, and are given at the two outer bounds, where one of its own point defects costs nothing. A compound that forms a second phase first can stop an eV or more short of either. A functional is left out if those defects lack it, or if in it they would form by themselves. A place that is lowest at both bounds is lowest at any composition, and otherwise these don't settle it.", "at the bound that is rich in Ti": {"between the sites": {"r²SCAN": 0.5, "PBEsol": 0.34, "RPBE": 0.58}, "bound to a vacancy on the Ti site": {"r²SCAN": 4.23, "PBEsol": 4.15, "RPBE": 4.0}, "bound to a vacancy on the Si site": {"r²SCAN": 0.0, "PBEsol": 0.0, "RPBE": 0.0}}, "at the bound that is rich in Si": {"between the sites": {"r²SCAN": 0.0, "PBEsol": 0.0, "RPBE": 0.0}, "bound to a vacancy on the Ti site": {"r²SCAN": 0.22, "PBEsol": 0.47, "RPBE": 0.23}, "bound to a vacancy on the Si site": {"r²SCAN": 3.01, "PBEsol": 2.99, "RPBE": 2.62}}, "halfway between those": {"between the sites": {"r²SCAN": 0.0, "PBEsol": 0.0, "RPBE": 0.0}, "bound to a vacancy on the Ti site": {"r²SCAN": 1.97, "PBEsol": 2.14, "RPBE": 1.83}, "bound to a vacancy on the Si site": {"r²SCAN": 1.25, "PBEsol": 1.32, "RPBE": 1.02}}}, "series": ["The resistivity of H between the sites in conductors for wiring (those whose own defects typically add over 60 µΩ·cm per at.%)", "The resistivity of foreign atoms between the sites of TiSi", "The resistivity of H in place of an atom in conductors for wiring (those whose own defects typically add over 60 µΩ·cm per at.%)", "The resistivity of foreign atoms on the Ti site of TiSi", "The resistivity of foreign atoms on the Si site of TiSi"], "structures, in r²SCAN": {"crystal": {"primitive vectors, Å": [[0.0, 3.6313, 0.0], [0.0, 0.0, 4.9906], [6.5078, 0.0, 0.0]], "atoms, Å": ["Ti 4.3989 0.9078 1.8552", "Ti 2.1089 2.7234 3.1354", "Ti 5.3628 2.7234 4.3505", "Ti 1.145 0.9078 0.6401", "Si 3.5399 0.9078 4.2686", "Si 2.9679 2.7234 0.722", "Si 6.2218 2.7234 1.7733", "Si 0.286 0.9078 3.2173"], "supercell, in primitive vectors": [[-3, 2, 0], [3, 2, 0], [0, -2, -2]]}, "H between the sites": {"place in the crystal, Å": [5.688, 0.908, 0.287], "nearest atoms, from there": ["H 0 0 0", "Ti 1.932 0 0.339", "Ti -1.268 0 1.546", "Ti -0.319 -1.774 -0.917", "Ti -0.319 1.774 -0.917", "Si 1.137 0 -2.12", "Si -2.212 0 -1.043", "Si 0.552 1.848 1.527", "Si 0.552 -1.848 1.527", "Si 1.107 0 2.929", "Si -2.72 1.812 0.435", "Si -2.72 -1.812 0.435", "Ti -1.284 0 -3.419", "Si 0.531 -1.823 -3.514", "Si 0.531 1.823 -3.514", "Ti 2.927 -1.82 -2.14", "Ti 2.927 1.82 -2.14", "Ti 1.965 -3.63 0.356", "Ti 1.965 3.63 0.356", "Ti -1.287 3.631 1.571", "Ti -1.287 -3.631 1.571", "Si 3.784 -1.813 0.436", "Si 3.784 1.813 0.436", "Si 1.1 -3.626 -2.056", "Si 1.1 3.626 -2.056", "Si -2.141 -3.625 -1.006", "Si -2.141 3.625 -1.006"]}, "H bound to a vacancy on the Ti site": {"place in the crystal, Å": [4.399, 0.908, 1.855], "nearest atoms, from there": ["H -1.947 0 0.288", "Si 1.721 1.761 -0.068", "Si 1.721 -1.761 -0.068", "Si -1.331 1.798 -1.122", "Si -1.331 -1.798 -1.122", "Si -0.797 0 2.403", "Si -0.824 0 -2.567", "Si 2.357 0 1.369", "Ti -2.31 1.747 1.272", "Ti -2.31 -1.747 1.272", "Ti 0.977 1.832 2.519", "Ti 0.977 -1.832 2.519", "Ti 0.973 -1.839 -2.521", "Ti 0.973 1.839 -2.521", "Ti -3.222 0 -1.173", "Ti 3.259 0 -1.209", "Ti 0.006 3.648 -0.005", "Ti 0.006 -3.648 -0.005", "Si 2.393 0 -3.62", "Si -0.87 3.612 2.398", "Si -0.87 -3.612 2.398", "Si -4.197 0 1.4", "Si -1.429 -1.797 3.858", "Si -1.429 1.797 3.858", "Si 2.396 -3.611 1.33", "Si 2.396 3.611 1.33"]}, "H bound to a vacancy on the Si site": {"place in the crystal, Å": [3.54, 0.908, 4.269], "nearest atoms, from there": ["H -0.361 0 -1.027", "Si -0.52 -1.705 1.357", "Si -0.52 1.705 1.357", "Ti -1.387 1.725 -1.139", "Ti -1.387 -1.725 -1.139", "Ti 0.84 0 -2.442", "Ti 1.839 1.839 0.094", "Ti 1.839 -1.839 0.094", "Ti 0.88 0 2.609", "Ti -2.431 0 1.377", "Si 3.198 0 -1.035", "Si -3.248 0 -1.026", "Si -0.015 3.592 0.009", "Si -0.015 -3.592 0.009", "Si -0.57 1.816 -3.565", "Si -0.57 -1.816 -3.565", "Si 2.678 1.813 -2.495", "Si 2.678 -1.813 -2.495", "Si 2.687 -1.816 2.501", "Si 2.687 1.816 2.501", "Ti 4.103 0 1.36", "Ti -2.403 0 -3.647", "Ti 0.858 3.618 -2.409", "Ti 0.858 -3.618 -2.409", "Ti -1.423 -1.815 3.833", "Ti -1.423 1.815 3.833"]}}, "run_times": ["r²SCAN relaxation of the perfect crystal in our DFT code (8 atoms): 20 s on 8 vCPUs (AMD EPYC).", "r²SCAN relaxations from several starts, without symmetry, in our DFT code, 3 runs (64 to 65 atoms): 1,543 to 4,333 s each on 16 vCPUs (Intel Xeon 6975P-C, Intel Xeon Platinum 8259CL).", "r²SCAN search for lower electronic states in our DFT code, 3 runs (64 to 65 atoms): 629 to 914 s each on 16 vCPUs (Intel Xeon 6975P-C, Intel Xeon Platinum 8488C).", "PBEsol stresses of the perfect crystal, for its volume, in our DFT code (8 atoms): 35 s on 8 vCPUs (AMD EPYC).", "PBEsol search for lower electronic states in our DFT code, 3 runs (64 to 65 atoms): 312 to 347 s each on 16 vCPUs (AMD EPYC, Intel Xeon, Intel Xeon 6975P-C).", "RPBE stresses of the perfect crystal, for its volume, in our DFT code (8 atoms): 35 s on 8 vCPUs (AMD EPYC).", "RPBE search for lower electronic states in our DFT code, 3 runs (64 to 65 atoms): 344 to 515 s each on 16 vCPUs (Intel Xeon, Intel Xeon 6975P-C, Intel Xeon Platinum 8488C).", "r²SCAN relaxation in our DFT code, 3 runs (192 to 193 atoms): 401 to 1,172 s each on 16 vCPUs (AMD EPYC, Intel Xeon 6975P-C, Intel Xeon Platinum 8259CL).", "r²SCAN residual resistivity in our DFT code, 8 runs (64 to 193 atoms): 205 to 940 s each on 16 vCPUs (AMD EPYC, Intel Xeon, Intel Xeon 6975P-C, Intel Xeon Platinum 8488C).", "PBEsol residual resistivity in our DFT code, 3 runs (192 to 193 atoms): 530 to 844 s each on 16 vCPUs (Intel Xeon 6975P-C).", "RPBE residual resistivity in our DFT code, 3 runs (192 to 193 atoms): 285 to 675 s each on 16 vCPUs (AMD EPYC, Intel Xeon, Intel Xeon 6975P-C).", "LAK stresses of the perfect crystal, for its volume, in our DFT code (8 atoms): 43 s on 8 vCPUs (AMD EPYC).", "LAK residual resistivity in our DFT code, 3 runs (192 to 193 atoms): 322 to 1,162 s each on 16 vCPUs (AMD EPYC, AMD EPYC 9755, Intel Xeon 6975P-C).", "r²SCAN single point on the perfect supercell in our DFT code, 2 runs (64 to 192 atoms): 17 to 35 s each on 16 vCPUs (AMD EPYC).", "PBEsol single point on the perfect supercell in our DFT code (192 atoms): 50 s on 16 vCPUs (AMD EPYC).", "RPBE single point on the perfect supercell in our DFT code (192 atoms): 30 s on 16 vCPUs (AMD EPYC).", "r²SCAN stresses of the perfect crystal, for its volume, in our DFT code (8 atoms): 40 s on 8 vCPUs (AMD EPYC).", "r²SCAN relaxation in our DFT code, in which at least one calculation stopped for want of memory, 2 runs: 663 to 782 s each on 16 vCPUs (Intel Xeon 6975P-C).", "r²SCAN relaxation in our DFT code (192 atoms): 28 s on one H100.", "r²SCAN relaxation in our DFT code (192 atoms): 614 s on 32 vCPUs (AMD EPYC 9755)."]}